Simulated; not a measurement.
{"formula": "Ni20Ga3B6", "space_group": "Fm-3m", "property": "electric field gradients and quadrupole couplings", "method": {"name": "r²SCAN", "program": "our DFT code", "known_error": "In our tests on 74 crystals, 83 quadrupole couplings of various elements lay typically 10% from the measured ones, and within 25% four times in five, though small ones can be far off."}, "notes": ["The gradients are for atoms at rest. Vzz is the tensor's principal value of largest size. A coupling is the size of eQVzz/h, for the isotope's tabulated quadrupole moment Q (Stone, IAEA, INDC(NDS)-0833, 2021). A site's number counts its element's sites in the structure's order."], "caution": "Some of these results are doubtful; see the notes after them.", "values": {"sites": {"Ni1": {"Vzz_1e21_V_per_m2": 0.6, "asymmetry": 0.0, "isotope": "61Ni", "quadrupole_coupling_size_MHz": 2.36, "highest_NQR_line_MHz": 1.18}, "Ni2": {"Vzz_1e21_V_per_m2": -0.86, "asymmetry": 0.43, "isotope": "61Ni", "quadrupole_coupling_size_MHz": 3.38, "highest_NQR_line_MHz": 1.74}, "Ga1": {"Vzz_1e21_V_per_m2": 0.0}, "Ga2": {"Vzz_1e21_V_per_m2": 0.0}, "B": {"Vzz_1e21_V_per_m2": 0.31, "asymmetry": 0.0, "Vzz_axis": "along ⟨100⟩", "isotope": "11B", "quadrupole_coupling_size_MHz": 0.303, "highest_NQR_line_MHz": 0.152}}}, "structure": {"cell": {"a": 10.4}, "sites": [["Ni", "32f", 0.3822, 0.3822, 0.3822], ["Ni", "48h", 0, 0.1688, 0.1688], ["Ga", "4a", 0, 0, 0], ["Ga", "8c", 0.25, 0.25, 0.25], ["B", "24e", 0.2761, 0, 0]], "relaxed_in": "r²SCAN", "starting_structure": "a calculated one from the Materials Project"}, "ground_state": {"method": "r²SCAN", "program": "our DFT code", "energy_above_hull_meV_per_atom": 0, "magnetic_order": "none"}, "notes_on_the_results": {"notes": ["Among the atoms of B, Vzz lies along 3 different directions.", "By Löwdin's projections, B's p orbital along the axis of Vzz holds 0.91 electrons, and the two across it 0.98 each on average. These counts move charge from anions to cations, so they compare only between sites with like neighbours, and to about 0.03 electron. In our tests an imbalance of under 0.2 electron followed the gradient poorly.", "The gradient at Ni1 and Ni2 is less sure than the known error says. In our repeats of gradients over 0.3 × 10²¹ V/m² that passed our other checks, our DFT code's and VASP's sizes differed by over a quarter at 17 of 48 sites of Ni and 12 of 44 of Ir, against 4% of all others.", "At Ni1 and Ni2, a coarser mesh of k-points may change the gradient by up to a quarter, or by 0.04 × 10²¹ V/m² where it is small."]}, "run_times": {"this_property": ["Our DFT code, r²SCAN single point with electric field gradients (29 atoms, 7×7×7 k-mesh): 11 s on 16 vCPUs (AMD EPYC).", "Our DFT code, r²SCAN single point with electric field gradients (29 atoms, 6×6×6 k-mesh): 30 s on 4 vCPUs (AMD EPYC).", "Our DFT code, r²SCAN single point (29 atoms, 7×7×7 k-mesh): 20 s on 16 vCPUs (AMD EPYC).", "Together these used 10 vCPU-minutes."]}}